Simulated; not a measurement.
{"formula": "C4H4N6O2", "space_group": "P2_1/c", "property": "Bader charges", "method": {"name": "r²SCAN+rVV10, with Bader's analysis of the density", "program": "our DFT code", "known_error": "In our tests on over 100 crystals, our DFT code's and VASP's mean charges of an element differed by 0.01 e in the median, and by about 0.3 e at most, in perchlorates, where our DFT code's match a calculation with all the electrons."}, "notes": ["Sites are numbered by element in the order of the structure's list, and are given only where an element's atoms differ by 0.05 e or more.", "A Bader charge is not an oxidation state: in a salt it's usually smaller, and in an alloy it also counts how the atoms share the space.", "Our own script averages the atoms' charges, and gives any maximum of the density on a bond between two like atoms of a non-metal or metalloid to those atoms."], "caution": "The crystal's structure or ground state is in some doubt; see the notes after the results.", "structure": {"cell": {"a": 9.013, "b": 4.994, "c": 6.427, "beta": 89.93}, "sites": [["C", "4e", 0.1338, 0.0213, 0.0592], ["C", "4e", 0.2918, 0.048, 0.1325], ["H", "4e", 0.3219, 0.6468, 0.0957], ["H", "4e", 0.4762, 0.679, 0.685], ["O", "4e", 0.3371, 0.2319, 0.6944], ["N", "4e", 0.0415, 0.2197, 0.1098], ["N", "4e", 0.0965, 0.6974, 0.452], ["N", "4e", 0.3714, 0.6743, 0.624]], "relaxed_in": "r²SCAN+rVV10", "starting_structure": "a measured one from the Crystallography Open Database"}, "values": {"mean_charges_e": {"C": 1.38, "H": 0.51, "O": -1.25, "N": -0.84}, "charges_of_unlike_sites_e": {"C1": 1.13, "C2": 1.63, "N1": -0.59, "N2": -0.61, "N3": -1.32}, "mean_basin_volumes_Å3": {"C": 5.4, "H": 2.6, "O": 16.3, "N": 13.4}}, "ground_state": {"method": "r²SCAN+rVV10", "program": "our DFT code", "energy_above_hull_meV_per_atom": 283, "magnetic_order": "none"}, "notes_on_the_results": {"notes": ["The remaining notes are on the crystal's structure and ground state.", "Its volume ends 6% smaller than in the measured structure from which it began. The calculation leaves out thermal and zero-point expansion.", "In our tests on crystals of molecules, so narrow a gap in r²SCAN+rVV10 was typically 25 to 40% narrower than HSE06's, which may itself be too narrow."]}, "run_times": {"this_property": ["Our DFT code, r²SCAN+rVV10 single point with Bader charges (32 atoms, 120 k-points): 21 s on 16 vCPUs (AMD EPYC)."]}}